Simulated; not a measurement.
{"stack_from_the_bottom_up": "RhAl(110) | about 3 O atoms per nm² | RhAl(110)", "subject": "The electrical resistance and the adhesion of a join that holds foreign atoms, such as an etch, a precursor or the air leaves, as at the floor of a via in a chip's wiring.", "series": ["Conductors on both sides of about 3 O atoms per nm² (what changes is the conductor)", "O between two crystals of RhAl(110) (what changes is its amount)"], "method": {"structure": "Plane-wave PAW r²SCAN in our DFT code, at 0 K, with a smooth cutoff centred on 540 eV and no spin–orbit coupling. The slab has 100 atoms and 63 Å², with vacuum beyond it and a dipole correction. Its crystals share one plane lattice, at which each bulk was relaxed along the normal. Each lead's outer planes keep that bulk's spacing, and the upper ones move as one block. The rest was relaxed with 12 k-points in the plane and 0.2 eV of Gaussian smearing, without spin.", "search": "The learned potentials PET-MAD-XS and PET-MAD proposed forms, in 1,125 relaxations and short anneals. Those varied each crystal's translation and twin, the foreign atoms' places, those of a compound's unlike atoms, and the number of each lead's atoms at its face (by whole formula units), which come from or go to its bulk. 3 of 4 independent searches ended within 0.01 J/m² of PET-MAD's lowest. r²SCAN relaxed 14 forms, and the lowest that kept both leads' crystals whole is given. The faces, their orientation and the repeat were chosen, and the foreign atoms were kept at the join and from forming a gas's molecules, so their loss wasn't tried.", "resistance": "Landauer transmission at zero bias between two semi-infinite perfect crystals, from plane-wave PAW DFT in our DFT code, in r²SCAN, PBEsol and LAK (the meta-GGA of Lebeda, Aschebrock and Kümmel), all on one structure. The junction's potential comes from a slab of 200 atoms, with about 15 Å or more of each crystal, k-points that span 38 Å or more, a Gaussian smearing of 0.1 eV and no search for lower electronic states. Each crystal's potential comes from a bulk run of its own. The plane waves fade out smoothly around 540 eV in r²SCAN, 510 eV in PBEsol and 570 eV in LAK. The conductance per area, G, is averaged over the electrons' energies at 300 K, with the atoms at rest, and is summed over 86 inequivalent k-points in r²SCAN, on a fixed mesh of 14×12. With G₁ and G₂ the perfect crystals' ballistic conductances, the specific resistance is 1/G − (1/G₁ + 1/G₂)/2, a formula that takes the arriving electrons' directions to be randomised. 1 fΩ m² is 10⁻¹⁵ Ω m².", "adhesion": "The work of separation is the least that was found for a cut at the join, with the foreign atoms free to take any place on either face, so a fast crack may need more. The leads' atoms only relax after each such move, though that can rebuild a face. None comes from or goes to the bulk on parting, so the faces keep any vacancies of the join. The potentials relaxed 870 partings, and r²SCAN their best 6. Those came from two independent searches, whose works differed by 0.02 J/m² (0.7%). They tried other places for the foreign atoms only in cuts that ran among them or within about a plane of the nearest, though then from any depth, and only relaxed the other cuts. Each half keeps the stack's plane lattice, and was shaken and relaxed by r²SCAN, with no other search for reconstructions. The energies are single points with 26 k-points and 0.15 eV of smearing, extrapolated to none, each with a search for lower electronic states, which tries other magnetic orders in r²SCAN only. PBEsol and RPBE use r²SCAN's structures, scaled evenly to their own mean volume of the two leads."}, "checks_and_errors": {"resistance": "This method missed its lab check. On sharp joins of 27 pairs of elemental metals, the main method differed from the resistances measured in cold, mostly sputtered multilayers by a factor of 1.8 on average, with 16 too high, and several off by over threefold. A magnet counted by a quarter of the sum of its two spins' resistances. Without the 4 pairs that mix most in those samples the mean factor was 1.6. Where two pairs' measurements differ by over 75%, it ordered them rightly 83% of the time. Through a layer of h-BN it was many orders of magnitude under the one measurement, whose transferred sheet may not have been in clean contact. We found no usable measurement for a conducting liner, a residue or a compound's join. As a second code, SIESTA with TBtrans repeated 88 of our smaller junctions in PBEsol, on the same structures and by the same formula. Of those, 53 had a liner or residue, and 81 were drawn at random. It gave no result on 2 more. It hadn't finished 2 more. Our DFT code's whole resistance differed from SIESTA's by a median 1.9%, and by at most 17%.", "adhesion": "Works of adhesion missed our lab check, on 12 similar pairs, nearly all with Cu. Clean cells at 0 K differed from the measurements, most of which were made hot, by 99% of their size on average (10 too high).", "our_tests_of_these_stacks": "In 12 stacks, longer leads with refined k-points moved the resistance by under 4%, but by 9% through graphene. In eight, denser k-points moved the work by under 1%. The structure is far less sure. Nearly tied forms have differed twofold in resistance. In ten such joins a repeat of 1.6 to 2 times the area, with nearly the same amount, changed the resistance by a median 11% and by up to 33%. It changed the work by a median 11% and by up to 43%, except that the weakest join's doubled. Those changes include any misses of the searches. In 12 drawn at random, a search of twice the effort from another seed ended over 0.01 J/m² lower twice and higher twice, by up to 0.09 J/m² (about 4% of a typical work). ", "limits": "A join with foreign atoms is in the lowest form that was found with the conductors' faces free to rearrange, and not as a process would leave it. Leads of one conductor are aligned or twinned, so their clean join has no ordinary grain boundary and little or no resistance, whereas two conductors' has its own. The repeat is too small for wide islands. Semilocal functionals can make an oxide or a halide conduct too well."}, "layers_in_r²SCAN": {"lower RhAl": {"crystal": "CsCl type", "surface_cells": 5, "principal_strains_in_the_plane_percent": [0.0, 0.0], "strain_along_the_normal_percent": 0.0}, "O": {"atoms": {"O": 2}, "atoms_per_nm2": 3.2, "range_of_their_heights_A": 0.19}, "upper RhAl": {"crystal": "CsCl type", "surface_cells": 5, "principal_strains_in_the_plane_percent": [0.0, 0.0], "strain_along_the_normal_percent": 0.0, "least_angle_between_its_closest_rows_and_those_of_the_crystal_below_deg": 0}, "the_conductor's_atoms_at_the_join_beyond_two_perfect_faces": -2}, "resistance": {"by_method": {"r²SCAN": {"specific_resistance_fOhm_m2": 3.44, "conductance_per_fOhm_m2": 0.1708, "perfect_crystal's_ballistic_conductance_per_fOhm_m2": 0.414, "percent_of_channels_reflected": 58.8, "change_in_the_resistance_on_every_other_k_point_percent": 3.4}, "PBEsol": {"specific_resistance_fOhm_m2": 3.4, "conductance_per_fOhm_m2": 0.173, "perfect_crystal's_ballistic_conductance_per_fOhm_m2": 0.421, "percent_of_channels_reflected": 58.9, "change_in_the_resistance_on_every_other_k_point_percent": 5.3}, "LAK": {"specific_resistance_fOhm_m2": 3.51, "conductance_per_fOhm_m2": 0.1669, "perfect_crystal's_ballistic_conductance_per_fOhm_m2": 0.403, "percent_of_channels_reflected": 58.6, "change_in_the_resistance_on_every_other_k_point_percent": 2.2}}, "range_across_methods_as_percent_of_their_mean": 3.1, "what_it_adds_to_a_via_of_10_by_10_nm_in_r²SCAN_ohm": 34.4}, "adhesion": {"the weakest cut": {"work_of_separation_J_m2": {"r²SCAN": 3.18, "PBEsol": 3.37, "RPBE": 2.48}, "O_atoms_on_each_half": {"lower": 2, "upper": 0}, "outer_layers_of_each_relaxed_half_ending_at_its_face": {"lower": "5 Al + 5 Rh / 4 Al + 4 Rh / 2 O", "upper": "5 Al + 5 Rh / 5 Al + 5 Rh"}, "work_functions_of_the_parted_faces_in_r²SCAN_eV": {"lower half": 5.08, "upper half": 4.92}}}, "other_low_forms": [{"r²SCAN_energy_over_the_given_form_J_m2": 0.002, "r²SCAN_specific_resistance_fOhm_m2": 3.15}, {"r²SCAN_energy_over_the_given_form_J_m2": 0.012, "r²SCAN_specific_resistance_fOhm_m2": 2.86}], "with_copper_for_comparison": {"Cu(111) | about 3 O atoms per nm² | Cu(111)": {"specific_resistance_fOhm_m2": {"r²SCAN": 0.345, "PBEsol": 0.337, "LAK": 0.352}, "work_of_separation_J_m2": {"r²SCAN": 2.54, "PBEsol": 2.65, "RPBE": 1.66}}}, "bonds_and_charges_in_r²SCAN": {"O": {"its_atoms": {"O": {"atoms": 2, "mean_bader_charge_e": -1.65}}, "their_neighbours": {"O-O": {"shortest_A": 2.43}, "O-Al": {"shortest_A": 1.87, "within_2.24_A": {"for_each_atom": 3.5, "mean_A": 1.95}}, "O-Rh": {"shortest_A": 2.06, "within_2.5_A": {"for_each_atom": 1.0, "mean_A": 2.07}}}, "the_leads'_atoms_within_its_range_of_heights": {"Rh": {"atoms": 3, "mean_bader_charge_e": -1.64}}, "the_leads'_atoms_that_it_touches_beyond_that_range": {"Al": {"atoms": 7, "mean_bader_charge_e": 2.15}, "Rh": {"atoms": 1, "mean_bader_charge_e": -1.51}}}, "the leads' deeper relaxed planes": {"lower RhAl": {"Al": {"atoms": 8, "mean_bader_charge_e": 2.14}, "Rh": {"atoms": 10, "mean_bader_charge_e": -2.15}}, "upper RhAl": {"Rh": {"atoms": 10, "mean_bader_charge_e": -2.05}, "Al": {"atoms": 10, "mean_bader_charge_e": 2.13}}}, "net_bader_charge_e_per_nm2": {"O": -5.2}}, "notes": ["From the bottom up, the repeat's layers of atoms around the O are 5 Al + 5 Rh / 5 Al + 5 Rh / 5 Al + 4 Rh + 2 O / 5 Rh + 4 Al / 5 Al + 5 Rh, with 2.1, 2.1, 2.1 and 2.1 Å between their mean heights. The plane there that the fewest bonds between the leads' atoms cross has 90% as many as in the lower crystal, counting a bond as fading from 2.66 to 2.97 Å.", "On parting, 1 Al of the leads moved by over 1 Å (up to 2.7), and the work includes whatever that rebuilding gains."], "structure": {"about": "The relaxed slab. Its first 20 atoms and its next 20 are perfect crystal, which the lower and the upper lead continue.", "cell_A": [[7.296, 0.0, 0.0], [2.432, 8.5984, 0.0], [0.0, 0.0, 33.0]], "atoms_A": [["Al", 7.296, 2.58, 8.606], ["Al", 2.432, 6.019, 8.606], ["Al", 2.432, 0.86, 8.606], ["Al", 4.864, 4.299, 8.606], ["Al", 7.296, 7.739, 8.606], ["Rh", 4.864, 1.72, 8.606], ["Rh", 7.296, 5.159, 8.606], ["Rh", 0.0, 0.0, 8.606], ["Rh", 2.432, 3.439, 8.606], ["Rh", 4.864, 6.879, 8.606], ["Al", 6.08, 0.86, 6.5], ["Al", 1.216, 4.299, 6.5], ["Al", 3.648, 7.739, 6.5], ["Al", 3.648, 2.58, 6.5], ["Al", 6.08, 6.019, 6.5], ["Rh", 3.648, 0.0, 6.5], ["Rh", 6.08, 3.439, 6.5], ["Rh", 8.512, 6.879, 6.5], ["Rh", 1.216, 1.72, 6.5], ["Rh", 3.648, 5.159, 6.5], ["Rh", 3.666, 5.148, 23.302], ["Rh", 1.234, 1.709, 23.302], ["Rh", 8.53, 6.868, 23.302], ["Rh", 6.098, 3.428, 23.302], ["Rh", 6.098, 8.588, 23.302], ["Al", 1.234, 4.288, 23.302], ["Al", 6.098, 0.849, 23.302], ["Al", 6.098, 6.008, 23.302], ["Al", 3.666, 2.569, 23.302], ["Al", 3.666, 7.728, 23.302], ["Rh", 2.45, 3.428, 25.408], ["Rh", 2.45, 8.588, 25.408], ["Rh", 7.314, 5.148, 25.408], ["Rh", 4.882, 1.709, 25.408], ["Rh", 4.882, 6.868, 25.408], ["Al", 7.314, 2.569, 25.408], ["Al", 7.314, 7.728, 25.408], ["Al", 4.882, 4.288, 25.408], ["Al", 2.45, 0.849, 25.408], ["Al", 2.45, 6.008, 25.408], ["Al", 3.391, 7.618, 14.999], ["Al", 3.657, 2.581, 14.923], ["Al", 6.248, 6.033, 14.92], ["Al", 6.063, 0.763, 14.915], ["Rh", 1.169, 1.754, 14.897], ["Rh", 3.924, 5.024, 14.921], ["Rh", 3.372, 0.13, 14.906], ["Rh", 6.153, 3.405, 14.911], ["Al", 2.395, 6.058, 12.872], ["Al", 2.398, 0.88, 12.787], ["Al", 4.891, 4.277, 12.799], ["Al", 7.347, 7.694, 12.937], ["Al", 7.303, 2.586, 12.812], ["Rh", 7.27, 5.109, 12.742], ["Rh", 0.014, 0.058, 12.746], ["Rh", 2.444, 3.458, 12.817], ["Rh", 4.87, 6.883, 12.838], ["Rh", 4.855, 1.694, 12.817], ["Al", 1.219, 4.301, 10.701], ["Al", 3.659, 7.74, 10.715], ["Al", 3.646, 2.58, 10.708], ["Al", 6.069, 6.02, 10.716], ["Al", 6.079, 0.858, 10.7], ["Rh", 6.06, 3.409, 10.668], ["Rh", 8.509, 6.881, 10.723], ["Rh", 1.235, 1.748, 10.663], ["Rh", 3.642, 5.165, 10.715], ["Rh", 3.657, -0.004, 10.714], ["Rh", 4.869, 1.683, 17.003], ["Rh", 4.916, 6.896, 16.969], ["Rh", 2.459, 3.425, 17.009], ["Rh", 0.026, 0.091, 17.062], ["Rh", 7.257, 5.075, 17.068], ["Al", 2.412, 0.893, 17.037], ["Al", 1.311, 4.527, 14.993], ["Al", 7.317, 2.569, 17.014], ["Al", 7.447, 7.611, 16.868], ["Al", 4.89, 4.29, 17.045], ["Rh", 3.663, -0.006, 19.096], ["Rh", 3.677, 5.147, 19.113], ["Rh", 1.249, 1.738, 19.172], ["Rh", 8.522, 6.871, 19.089], ["Rh", 6.092, 3.386, 19.164], ["Al", 3.65, 7.696, 19.043], ["Al", 1.264, 4.321, 19.072], ["Al", 6.088, 0.836, 19.107], ["Al", 6.088, 6.016, 19.081], ["Al", 3.666, 2.577, 19.102], ["Rh", 4.886, 6.877, 21.203], ["Rh", 2.452, 3.438, 21.226], ["Rh", 2.457, 8.584, 21.207], ["Rh", 7.311, 5.145, 21.205], ["Rh", 4.875, 1.695, 21.223], ["Al", 2.448, 6.013, 21.184], ["Al", 7.314, 2.569, 21.227], ["Al", 7.327, 7.715, 21.177], ["Al", 4.867, 4.299, 21.193], ["Al", 2.46, 0.842, 21.204], ["O", 2.221, 6.174, 14.727], ["O", 7.513, 7.539, 14.912]]}, "run_times": ["r²SCAN relaxation of a bulk crystal, in our DFT code (2 atoms): 10 s on 16 vCPUs (Intel Xeon).", "r²SCAN relaxation of the bulk crystals on their common plane lattice, in our DFT code (2 atoms): 16 s on 16 vCPUs (Intel Xeon).", "search for the stack's forms with the learned potentials PET-MAD-XS and PET-MAD, 4 runs (100 atoms): 1,595 to 2,299 s each on 16 vCPUs (AMD EPYC).", "r²SCAN relaxation of the stack, in our DFT code, 14 runs (98 to 102 atoms): 120 to 336 s each on 16 vCPUs (AMD EPYC, Intel Xeon).", "r²SCAN single point of a strained bulk crystal, in our DFT code (2 atoms): 52 s on 16 vCPUs (Intel Xeon).", "r²SCAN single point, in our DFT code, 5 runs (50 to 100 atoms): 702 to 3,111 s each on 16 vCPUs (AMD EPYC, Intel Xeon).", "search for the weakest cut with the learned potentials PET-MAD-XS and PET-MAD, 2 runs (100 atoms): 166 to 244 s each on 16 vCPUs (AMD EPYC, Intel Xeon).", "r²SCAN relaxation of one of the parted halves, in our DFT code, 12 runs (40 to 60 atoms): 42 to 127 s each on 16 vCPUs (AMD EPYC, Intel Xeon).", "PBEsol relaxation of a bulk crystal, in our DFT code (2 atoms): 23 s on 16 vCPUs (Intel Xeon).", "PBEsol single point, in our DFT code, 3 runs (50 to 100 atoms): 208 to 784 s each on 16 vCPUs (AMD EPYC, Intel Xeon).", "RPBE relaxation of a bulk crystal, in our DFT code (2 atoms): 13 s on 16 vCPUs (Intel Xeon).", "RPBE single point, in our DFT code, 3 runs (50 to 100 atoms): 556 to 805 s each on 16 vCPUs (Intel Xeon).", "r²SCAN transmission in our DFT code, 3 runs (200 atoms): 77 to 97 s each on one H100.", "PBEsol transmission in our DFT code (200 atoms): 70 s on one H100.", "LAK transmission in our DFT code (200 atoms): 97 s on one H100."]}